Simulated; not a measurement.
{"formula": "Sb6O5F8", "space_group": "P1", "property": "Raman spectrum", "method": {"name": "harmonic modes at Γ, from force constants by displacements in r²SCAN+rVV10, and Born charges and Raman tensors by perturbation theory in r²SCAN, with Placzek's formula for a powder's areas at 532 nm and 300 K, off resonance", "program": "The DFT code, with our own scripts for the modes, their symmetries and their areas", "known_error": "In our tests on 40 insulators, half of 110 measured Raman lines were met within 1.4%, and nine in ten within 7%; the line of largest area was the one that is measured strongest in 8 of 10 crystals (whose spectra we took from memory), and no efficiency was set against a measured one."}, "notes": ["Strongest means of largest area. Widths aren't calculated, and a narrow line may stand taller.", "Only a few kinds of bond are examined in naming a mode's motion, so it may also stretch others.", "Stability away from Γ wasn't calculated.", "The values leave out spin–orbit coupling.", "The remaining notes are on the crystal's structure and ground state.", "The gap in r²SCAN+rVV10 is typically 20 to 30% too narrow, by our tests."], "caution": "Some of these results are doubtful; see the notes after them.", "structure": {"cell": {"a": 4.159, "b": 5.947, "c": 13.111, "alpha": 83.32, "beta": 86.01, "gamma": 87.27}, "sites": [["Sb", "1a", 0, 0, 0], ["Sb", "1a", 0.0395, 1.0532, 0.2966], ["Sb", "1a", 0.4581, 0.4065, 0.8203], ["Sb", "1a", 0.5528, 0.3713, 0.142], ["Sb", "1a", 0.5599, 0.5384, 0.4972], ["Sb", "1a", 0.9662, 0.9947, 0.6958], ["O", "1a", 0.0618, 0.2623, 0.1582], ["O", "1a", 0.1014, 0.2141, 0.8782], ["O", "1a", 0.5921, 0.195, 0.722], ["O", "1a", 0.5546, 0.0978, 0.2433], ["O", "1a", 0.6017, 0.1884, 0.0221], ["F", "1a", 0.0708, 0.7775, 0.2305], ["F", "1a", 0.1358, 0.5195, 0.719], ["F", "1a", 0.0448, 0.5969, 0.4645], ["F", "1a", 0.5324, 0.8489, 0.4355], ["F", "1a", 0.6546, 0.8001, 0.6428], ["F", "1a", 0.588, 0.4421, 0.3608], ["F", "1a", 0.745, 0.8418, 0.9067], ["F", "1a", 1.0288, 0.1523, 0.5576]], "relaxed_in": "r²SCAN+rVV10", "starting_structure": "a calculated one from the Alexandria database"}, "values": {"lines_allowed_by_symmetry": 54, "strongest_line_cm-1": 348, "strongest_line_percent_of_area": 9, "strongest_line_efficiency_1e-9_per_cm_per_sr": 69, "total_efficiency_1e-9_per_cm_per_sr": 770, "lines": [{"frequency_cm-1": 31, "symmetry": "A", "area_percent_of_strongest": null, "kinetic_energy_and_motion": "Sb 76%, F 22%"}, {"frequency_cm-1": 33, "symmetry": "A", "area_percent_of_strongest": null, "kinetic_energy_and_motion": "Sb 70%, F 21%"}, {"frequency_cm-1": 35, "symmetry": "A", "area_percent_of_strongest": null, "kinetic_energy_and_motion": "Sb 78%, F 15%"}, {"frequency_cm-1": 42, "symmetry": "A", "area_percent_of_strongest": null, "kinetic_energy_and_motion": "Sb 78%, F 18%"}, {"frequency_cm-1": 58, "symmetry": "A", "area_percent_of_strongest": 9, "kinetic_energy_and_motion": "Sb 61%, F 34%"}, {"frequency_cm-1": 64, "symmetry": "A", "area_percent_of_strongest": 38, "kinetic_energy_and_motion": "Sb 61%, F 32%"}, {"frequency_cm-1": 69, "symmetry": "A", "area_percent_of_strongest": 7, "kinetic_energy_and_motion": "Sb 69%, F 29%"}, {"frequency_cm-1": 72, "symmetry": "A", "area_percent_of_strongest": 11, "kinetic_energy_and_motion": "Sb 54%, F 38%"}, {"frequency_cm-1": 76, "symmetry": "A", "area_percent_of_strongest": 10, "kinetic_energy_and_motion": "Sb 53%, F 44%"}, {"frequency_cm-1": 82, "symmetry": "A", "area_percent_of_strongest": 13, "kinetic_energy_and_motion": "Sb 67%, F 29%"}, {"frequency_cm-1": 87, "symmetry": "A", "area_percent_of_strongest": 17, "kinetic_energy_and_motion": "Sb 73%, F 16%"}, {"frequency_cm-1": 97, "symmetry": "A", "area_percent_of_strongest": 8, "kinetic_energy_and_motion": "Sb 53%, F 43%"}, {"frequency_cm-1": 110, "symmetry": "A", "area_percent_of_strongest": 5, "kinetic_energy_and_motion": "F 46%, Sb 28%, O 26%"}, {"frequency_cm-1": 119, "symmetry": "A", "area_percent_of_strongest": 13, "kinetic_energy_and_motion": "F 66%, Sb 26%"}, {"frequency_cm-1": 128, "symmetry": "A", "area_percent_of_strongest": 14, "kinetic_energy_and_motion": "F 57%, Sb 30%"}, {"frequency_cm-1": 132, "symmetry": "A", "area_percent_of_strongest": 17, "kinetic_energy_and_motion": "F 62%, Sb 26%"}, {"frequency_cm-1": 138, "symmetry": "A", "area_percent_of_strongest": 15, "kinetic_energy_and_motion": "F 50%, O 29%, Sb 22%; stretches Sb–O"}, {"frequency_cm-1": 143, "symmetry": "A", "area_percent_of_strongest": 16, "kinetic_energy_and_motion": "F 40%, Sb 40%, O 19%"}, {"frequency_cm-1": 153, "symmetry": "A", "area_percent_of_strongest": 17, "kinetic_energy_and_motion": "F 51%, Sb 36%"}, {"frequency_cm-1": 158, "symmetry": "A", "area_percent_of_strongest": 11, "kinetic_energy_and_motion": "F 60%, Sb 31%"}, {"frequency_cm-1": 160, "symmetry": "A", "area_percent_of_strongest": 7, "kinetic_energy_and_motion": "F 66%, Sb 25%"}, {"frequency_cm-1": 169, "symmetry": "A", "area_percent_of_strongest": 13, "kinetic_energy_and_motion": "F 69%, Sb 23%"}, {"frequency_cm-1": 174, "symmetry": "A", "area_percent_of_strongest": 8, "kinetic_energy_and_motion": "F 53%, Sb 45%"}, {"frequency_cm-1": 183, "symmetry": "A", "area_percent_of_strongest": 9, "kinetic_energy_and_motion": "F 78%"}, {"frequency_cm-1": 188, "symmetry": "A", "area_percent_of_strongest": 46, "kinetic_energy_and_motion": "F 65%, Sb 28%"}, {"frequency_cm-1": 192, "symmetry": "A", "area_percent_of_strongest": 78, "kinetic_energy_and_motion": "Sb 74%, F 16%"}, {"frequency_cm-1": 195, "symmetry": "A", "area_percent_of_strongest": 20, "kinetic_energy_and_motion": "F 60%, Sb 36%"}, {"frequency_cm-1": 198, "symmetry": "A", "area_percent_of_strongest": 26, "kinetic_energy_and_motion": "F 72%, Sb 15%"}, {"frequency_cm-1": 204, "symmetry": "A", "area_percent_of_strongest": 17, "kinetic_energy_and_motion": "F 68%, Sb 17%, O 15%"}, {"frequency_cm-1": 207, "symmetry": "A", "area_percent_of_strongest": 17, "kinetic_energy_and_motion": "F 59%, O 23%, Sb 18%"}, {"frequency_cm-1": 217, "symmetry": "A", "area_percent_of_strongest": 18, "kinetic_energy_and_motion": "O 49%, F 41%; stretches Sb–O"}, {"frequency_cm-1": 235, "symmetry": "A", "area_percent_of_strongest": 6, "kinetic_energy_and_motion": "F 71%, O 21%"}, {"frequency_cm-1": 248, "symmetry": "A", "area_percent_of_strongest": 12, "kinetic_energy_and_motion": "O 55%, F 36%"}, {"frequency_cm-1": 265, "symmetry": "A", "area_percent_of_strongest": 7, "kinetic_energy_and_motion": "O 70%, F 24%"}, {"frequency_cm-1": 283, "symmetry": "A", "area_percent_of_strongest": 15, "kinetic_energy_and_motion": "F 71%, O 15%"}, {"frequency_cm-1": 299, "symmetry": "A", "area_percent_of_strongest": 15, "kinetic_energy_and_motion": "O 82%"}, {"frequency_cm-1": 342, "symmetry": "A", "area_percent_of_strongest": 36, "kinetic_energy_and_motion": "F 99%; stretches Sb–F"}, {"frequency_cm-1": 348, "symmetry": "A", "area_percent_of_strongest": 100, "kinetic_energy_and_motion": "O 69%, Sb 21%"}, {"frequency_cm-1": 396, "symmetry": "A", "area_percent_of_strongest": 68, "kinetic_energy_and_motion": "O 68%, Sb 20%"}, {"frequency_cm-1": 414, "symmetry": "A", "area_percent_of_strongest": 49, "kinetic_energy_and_motion": "O 71%, Sb 20%"}, {"frequency_cm-1": 446, "symmetry": "A", "area_percent_of_strongest": 66, "kinetic_energy_and_motion": "F 48%, O 40%; stretches Sb–F"}, {"frequency_cm-1": 452, "symmetry": "A", "area_percent_of_strongest": 31, "kinetic_energy_and_motion": "F 61%, O 29%; stretches Sb–F"}, {"frequency_cm-1": 459, "symmetry": "A", "area_percent_of_strongest": 31, "kinetic_energy_and_motion": "F 62%, O 26%; stretches Sb–F"}, {"frequency_cm-1": 478, "symmetry": "A", "area_percent_of_strongest": 19, "kinetic_energy_and_motion": "F 72%, O 17%; stretches Sb–F"}, {"frequency_cm-1": 495, "symmetry": "A", "area_percent_of_strongest": 13, "kinetic_energy_and_motion": "O 68%, F 23%; stretches Sb–O"}, {"frequency_cm-1": 539, "symmetry": "A", "area_percent_of_strongest": 36, "kinetic_energy_and_motion": "F 84%; stretches Sb–F"}, {"frequency_cm-1": 541, "symmetry": "A", "area_percent_of_strongest": 26, "kinetic_energy_and_motion": "F 80%; stretches Sb–F"}, {"frequency_cm-1": 560, "symmetry": "A", "area_percent_of_strongest": 21, "kinetic_energy_and_motion": "F 56%, O 34%; stretches Sb–F"}, {"frequency_cm-1": 571, "symmetry": "A", "area_percent_of_strongest": 9, "kinetic_energy_and_motion": "O 97%; stretches Sb–O"}, {"frequency_cm-1": 587, "symmetry": "A", "area_percent_of_strongest": 22, "kinetic_energy_and_motion": "F 79%; stretches Sb–F"}, {"frequency_cm-1": 637, "symmetry": "A", "area_percent_of_strongest": 47, "kinetic_energy_and_motion": "O 72%, F 18%; stretches Sb–O"}, {"frequency_cm-1": 664, "symmetry": "A", "area_percent_of_strongest": 4, "kinetic_energy_and_motion": "O 90%; stretches Sb–O"}, {"frequency_cm-1": 749, "symmetry": "A", "area_percent_of_strongest": "<1", "kinetic_energy_and_motion": "O 91%; stretches Sb–O"}, {"frequency_cm-1": 792, "symmetry": "A", "area_percent_of_strongest": 2, "kinetic_energy_and_motion": "O 93%; stretches Sb–O"}], "optical_modes_by_where_symmetry_allows_them": {"Raman and infrared": "54A"}, "mean_electronic_permittivity": 3.36}, "ground_state": {"method": "r²SCAN+rVV10", "program": "dft", "energy_above_hull_meV_per_atom": 56, "magnetic_order": "none"}, "notes_on_the_results": {"notes": ["Its lines under 50 cm⁻¹ aren't counted among the strongest, in the shares or in the efficiencies. They lie close to the laser's own line, and their areas go nearly as the inverse square of an unsure frequency. As calculated, and in percent of the strongest line above 50 cm⁻¹, those areas are 28 at 31, 33 at 33, 8 at 35 and 19 at 42 cm⁻¹.", "The line at 192 cm⁻¹ is 78% as strong as the strongest, so the calculation's error could make them change places.", "In the vibration at 348 cm⁻¹, with the largest move of an atom taken as 0.1 Å, the first-order changes of length include −0.01 to +0.03 Å for Sb–F (1.93 to 2.22 Å long, and changing most at 2.01) and 0.00 to +0.03 Å for Sb–O (1.94 to 2.23 Å long, and changing most at 2.08).", "For the three strongest lines above 50 cm⁻¹, the sites with at least 15% of the kinetic energy are: O4 (35%) and O1 (16%) in the A line at 348 cm⁻¹; Sb2 (38%) and Sb4 (32%) in the A line at 192 cm⁻¹; O2 (56%) in the A line at 396 cm⁻¹. An element's sites are numbered in the structure's order.", "Polar modes are given at their transverse frequencies, with only the Raman area that is scattered within about 15 cm⁻¹ of those. Their longitudinal and oblique waves scatter at other frequencies, up to 812 cm⁻¹, and are left out of the lines, the total and the shares.", "The remaining notes are on the crystal's structure and ground state.", "The crystal's relaxation moved far from the starting structure.", "Started from a learned potential's guess instead, DFT relaxes the crystal into another form, with space group P1 and 16.87 Å³ per atom, which is 11 meV per atom lower.", "Another structure of this formula, one from the Materials Project in space group P2_1/c, lies 21 meV per atom below the crystal."]}, "run_times": {"this_property": ["r²SCAN+rVV10 finite-difference Γ-point phonons with their ground state (19 atoms, 32 k-points): 7.7 min on 16 vCPUs (Intel Xeon).", "r²SCAN DFPT permittivity and Born charges with their ground state (19 atoms, 32 k-points, further k-points of its own for the field's response): 23 s on 16 vCPUs (AMD EPYC).", "r²SCAN DFPT Raman tensors and χ⁽²⁾ with their ground state (19 atoms, 24 k-points, 105-point k-mesh for the density and further k-points of its own for the field's response): 8.5 min on 16 vCPUs (Intel Xeon).", "Together these used 4.4 vCPU-hours."]}}